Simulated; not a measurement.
{"formula": "Na2Mg2SbP", "space_group": "P4mm", "property": "band gap", "method": {"name": "HSE06, without phonons or spin–orbit coupling, but for the values that name the coupling", "program": "dft", "known_error": "In our tests on 150 semiconductors to which it gave 1 to 4 eV, HSE06 missed the measured gap by 0.3 eV on average, and was up to about 1 eV too narrow in ionic ones."}, "notes": ["HSE06's band edges were sought on its k-mesh, at points where the ground state's bands lie at or near their edges, and where its own levels pointed to a narrower gap. So a place that symmetry doesn't fix is usually taken from those bands, and is only rough.", "The change that spin–orbit coupling makes to the gap is from HSE06 made self-consistent with it.", "In our tests on 16 gaps under 4 eV, HSE06 with the coupling was 0.2 eV narrower than measured on average, and it can be 1 eV narrower in an ionic crystal.", "Coordinates of k are in the reciprocal axes of the conventional cell."], "structure": {"cell": {"a": 4.47, "c": 7.294}, "sites": [["Na", "1a", 0, 0, 0], ["Na", "1b", 0.5, 0.5, 0.2669], ["Mg", "2c", 0.5, 0, 0.6594], ["Sb", "1a", 0, 0, 0.4192], ["P", "1b", 0.5, 0.5, 0.8534]], "relaxed_in": "r²SCAN", "starting_structure": "a calculated one from the Open Quantum Materials Database"}, "values": {"band_gap_eV": 1.44, "gap_type": "indirect, but nearly direct", "valence_top_at": "near k = (0.21, 0, 0)", "conduction_bottom_at": "Γ", "least_direct_gap_eV": 1.47, "least_direct_gap_at": "Γ", "band_gap_with_spin_orbit_eV": 1.31, "gap_type_with_spin_orbit": "direct, or nearly so", "least_direct_gap_with_spin_orbit_eV": 1.31}, "ground_state": {"method": "r²SCAN", "program": "dft", "energy_above_hull_meV_per_atom": 32, "band_gap_eV": 1.35, "band_gap_with_spin_orbit_eV": 1.22, "magnetic_order": "none"}, "notes_on_the_results": {"notes": ["At their nearest, the two edges' k-points lie 0.29 Å⁻¹ apart."]}, "run_times": {"this_property": ["HSE06 single point with band energies, 2 runs (6 atoms): 9 s (32 k-points, bands at 1 k-point) and 23 s (108 k-points, bands at 4 k-points) on 16 vCPUs (Intel Xeon).", "HSE06+SOC single point with band energies (6 atoms, 32 k-points, bands at 1 k-point): 27 s on 16 vCPUs (Intel Xeon).", "Together these used 16 vCPU-minutes."]}}